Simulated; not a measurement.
{"material": "amorphous SiO₂/largely crystalline HfO₂ with an oxide layer of 75% Tc and 25% Te", "family": "dipole layers between amorphous silica and largely crystalline hafnia", "design": {"dopant": "Te", "codopant": "Tc", "share": 75}, "added_cations_1e14_per_cm2": {"Tc": 5.44, "Te": 1.81}, "method": "Learned potentials made this structure. NEP89 quenched the two films, and PET-MAD relaxed them, and then, with every mass set to 25 u, melted the middle of the stack at 5000 K, held it at 3200 K for 4.5 ps, cooled it to 1400 K in 9 ps and then to 100 K, and relaxed it. r²SCAN at 500 eV (PAW, Γ point, dipole correction) then relaxed it for up to 12 steps, towards 0.12 eV/Å. Atoms tagged 0 stayed where the potentials put them, and those tagged 2 moved as one body. The undoped stacks' and crystalline oxides' values were calculated beforehand in the DFT code, with the same PAW files. A threshold shift is the vacuum step of a blank, which is the same stack with a layer of HfO₂, less this stack's. In trials with Tc alone, no chain of bonds joined the silica to the hafnia in 8 of 11 cells. The shift of such a cell is that of two separate faces with the oxide between them, and not of a bonded gate stack.", "check_against_measurements": "This method missed its check: for six elements, differences between mean shifts were 0.32 V off, where 0.25 was allowed and predicting no change gives 0.44. That supports a large change's direction, and not its size. The other quantities are unchecked. No measured shift was compared for Tc. No measured shift was compared for Te.", "limits": "There is no silicon channel, gate metal or fixed charge, and the layer was put at the interface by hand. The potentials have no explicit long-range electrostatics. PET-MAD's energies favour large dipoles more than r²SCAN's do, so it probably exaggerates differences between layers. The slab's free faces can set its gap. The melt's height is fixed by an assumed volume for each oxide, which the added thickness mostly repeats.", "note": "This is one small glass. Its step scatters from glass to glass by 0.6 to 1.2 V, depending on the layer, so only the mean of many is a prediction. A state's shares are as the DFT code divides it among the atoms, and another division would give other shares.", "zero_of_the_shifts": "The blank only adds HfO₂ to HfO₂, which should shift nothing, yet its vacuum step lies 0.26 ± 0.05 V from that of the stack with no layer, for an unknown cause. So the zero of these shifts is unsure by about that much, and those from the blank were mostly more negative than the measured ones.", "r2SCAN": {"vacuum_step_hafnia_less_silica_eV": -0.721, "slab_gap_eV": 1.654, "highest_filled_state_shares": {"O": 0.96, "Si": 0.0, "Hf": 0.04, "Te": 0.0, "Tc": 0.0}, "lowest_empty_state_shares": {"O": 0.5, "Si": 0.0, "Hf": 0.02, "Te": 0.0, "Tc": 0.48}, "threshold_shift_V": -0.959, "largest_force_left_eV_per_angstrom": 0.656, "dopants": {"Tc": {"effective_coordination_number": 3.95, "oxygen_bond_angstrom": 1.73, "share_of_its_oxygens_on_Si": 0.08, "share_of_its_oxygens_on_Hf": 0.46}, "Te": {"effective_coordination_number": 3.42, "oxygen_bond_angstrom": 1.93, "share_of_its_oxygens_on_Si": 0.67, "share_of_its_oxygens_on_Hf": 0.0}}, "Si_O_Si_bridges": 44, "oxygens_on_one_Si": 8, "O_O_bonds": 0}, "structure_from_the_learned_potentials": {"cell_angstrom": [10.5, 10.5, 32.0], "elements": "O O Si O O Si O Si Si O O O Si O O O O O O O O O O Si O O O O O Si Si O Si Si O O O O Si O O O O Si Si O Si Si Si O O Si Si O Si O O O Si O O O Si O Si O O Si O O O Si O O Hf O O O Hf O Hf O O O O O O Hf O O Hf O O O O O Hf O Hf O Hf O Hf O Hf Hf O Hf Hf Hf O Hf O O Hf O O Hf O Hf O Hf O O O O O O O O Hf Hf O Hf O O O O Hf O Hf O O O O O O Te Tc O Te O O O O O O O O O O Tc O O Tc O O Tc O O Tc O O O O O Tc", "tags": "101110010000011110111100011001100101111000100010100000101101001000011010121221211211122112111121122211222212222121212122112212211112111222211212111111111111111111111111111111111", "positions_angstrom": [[6.75, 7.542, 11.431], [4.267, 9.809, 8.848], [2.168, 1.393, 11.618], [9.864, 2.919, 13.881], [0.555, 1.442, 11.845], [1.011, 0.326, 6.801], [6.202, 9.382, 6.928], [7.672, 0.087, 11.989], [4.406, 6.244, 7.27], [1.91, 1.123, 5.7], [3.037, 5.492, 7.661], [6.726, 3.792, 5.24], [10.164, 8.204, 6.688], [1.025, 6.729, 10.254], [8.777, 0.811, 12.898], [2.731, 0.141, 12.511], [8.712, 3.04, 11.567], [7.624, 4.59, 7.658], [2.368, 9.076, 10.394], [6.627, 9.741, 12.91], [0.717, 3.966, 11.966], [2.569, 1.093, 10.077], [8.337, 10.475, 7.919], [10.288, 6.881, 9.23], [7.386, 8.302, 8.967], [1.971, 4.009, 9.481], [8.428, 9.506, 11.038], [5.408, 3.419, 7.522], [9.9, 5.67, 8.224], [2.897, 9.129, 11.923], [5.882, 8.35, 12.535], [10.489, 1.35, 7.507], [3.357, 1.663, 6.226], [1.429, 6.648, 11.839], [8.288, 2.269, 6.587], [2.659, 5.532, 11.701], [2.018, 7.97, 12.589], [2.937, 2.829, 11.729], [7.922, 8.082, 10.452], [9.252, 4.658, 5.736], [2.946, 2.609, 7.507], [0.332, 9.541, 6.075], [4.442, 8.72, 11.972], [2.288, 4.052, 7.836], [7.985, 3.82, 6.268], [8.599, 2.178, 9.222], [7.645, 2.563, 10.455], [4.647, 9.438, 7.307], [2.781, 10.201, 9.331], [0.233, 6.815, 6.053], [1.908, 10.267, 8.025], [6.268, 4.406, 8.511], [8.918, 1.454, 7.825], [4.84, 5.424, 5.904], [2.14, 4.099, 11.104], [10.433, 8.205, 8.303], [0.276, 6.229, 12.895], [6.58, 3.7, 9.943], [7.622, 9.087, 7.582], [9.076, 6.993, 10.314], [4.16, 0.255, 6.454], [5.475, 5.844, 8.478], [9.693, 2.093, 12.481], [4.175, 7.852, 7.06], [10.364, 5.351, 6.692], [8.543, 8.26, 6.529], [1.026, 4.237, 6.835], [2.095, 9.898, 16.793], [5.693, 7.312, 13.782], [4.233, 2.712, 5.31], [6.921, 1.223, 11.064], [5.255, 3.833, 5.925], [8.156, 5.898, 20.602], [6.631, 0.734, 26.699], [6.843, 2.616, 22.587], [6.634, 4.233, 26.709], [1.38, 0.732, 26.7], [5.504, 0.697, 23.163], [2.675, 9.474, 26.331], [0.301, 5.97, 21.183], [9.628, 4.225, 21.247], [9.401, 2.482, 24.94], [6.164, 8.807, 16.043], [5.664, 2.244, 21.103], [0.383, 2.734, 21.028], [9.073, 7.734, 26.752], [6.679, 5.98, 24.748], [1.608, 9.081, 19.361], [0.261, 4.254, 23.118], [6.676, 9.484, 24.742], [1.7, 5.988, 22.65], [8.029, 7.592, 22.725], [3.227, 2.461, 20.52], [2.721, 7.846, 22.684], [6.68, 2.49, 24.746], [5.78, 6.743, 20.785], [4.077, 7.922, 21.164], [1.428, 5.978, 24.748], [2.678, 2.478, 26.333], [6.632, 7.735, 26.701], [6.855, 9.358, 22.613], [0.945, 8.883, 17.285], [7.927, 9.48, 26.326], [4.148, 9.476, 24.94], [0.014, 0.732, 25.226], [7.928, 2.48, 26.33], [8.856, 9.417, 16.979], [7.928, 5.98, 26.333], [2.677, 5.975, 26.335], [0.013, 7.73, 25.227], [3.821, 7.728, 26.758], [6.661, 5.918, 19.198], [3.826, 4.226, 26.76], [0.283, 0.686, 23.125], [5.262, 7.728, 25.23], [0.216, 7.693, 23.106], [4.15, 5.978, 24.947], [9.567, 7.663, 21.365], [1.38, 7.727, 26.703], [0.017, 4.231, 25.23], [5.589, 4.3, 23.082], [1.392, 2.409, 22.639], [9.072, 0.728, 26.751], [9.399, 9.482, 24.934], [10.219, 7.848, 19.163], [3.82, 0.722, 26.753], [1.43, 2.488, 24.746], [5.431, 9.548, 21.182], [0.486, 9.126, 21.079], [2.81, 0.916, 22.788], [6.726, 5.973, 22.57], [5.267, 4.23, 25.234], [3.354, 5.934, 21.301], [4.357, 0.811, 21.485], [4.952, 4.559, 19.715], [4.153, 2.48, 24.946], [1.426, 9.479, 24.744], [9.076, 4.229, 26.754], [5.262, 0.728, 25.228], [5.275, 6.902, 17.823], [1.608, 9.642, 22.662], [1.383, 4.23, 26.708], [5.195, 9.621, 18.384], [9.4, 5.981, 24.944], [3.028, 7.779, 19.417], [5.476, 7.706, 23.1], [9.796, 4.281, 19.022], [0.539, 4.441, 13.878], [4.969, 8.506, 17.167], [7.213, 4.225, 18.156], [2.412, 2.396, 16.024], [4.988, 4.889, 15.17], [9.935, 6.971, 16.266], [7.554, 5.148, 14.211], [2.631, 4.048, 22.266], [2.493, 0.05, 18.216], [8.072, 4.302, 22.599], [2.258, 4.6, 19.256], [1.847, 0.511, 15.642], [9.9, 0.52, 19.685], [5.506, 4.703, 12.477], [5.937, 5.472, 13.898], [3.396, 8.896, 16.329], [8.277, 9.329, 20.971], [8.855, 3.683, 17.685], [2.111, 3.111, 14.27], [9.198, 4.431, 16.22], [3.382, 4.235, 20.425], [8.301, 2.504, 20.802], [8.84, 2.018, 17.512], [9.401, 7.936, 17.526], [7.236, 0.57, 19.245], [2.904, 9.805, 20.925], [7.862, 0.718, 22.341], [0.984, 3.064, 16.892], [7.902, 7.129, 18.092], [8.4, 0.698, 20.427]]}, "structure_after_r2SCAN": {"cell_angstrom": [10.5, 10.5, 32.0], "elements": "O O Si O O Si O Si Si O O O Si O O O O O O O O O O Si O O O O O Si Si O Si Si O O O O Si O O O O Si Si O Si Si Si O O Si Si O Si O O O Si O O O Si O Si O O Si O O O Si O O Hf O O O Hf O Hf O O O O O O Hf O O Hf O O O O O Hf O Hf O Hf O Hf O Hf Hf O Hf Hf Hf O Hf O O Hf O O Hf O Hf O Hf O O O O O O O O Hf Hf O Hf O O O O Hf O Hf O O O O O O Te Tc O Te O O O O O O O O O O Tc O O Tc O O Tc O O Tc O O O O O Tc", "tags": "101110010000011110111100011001100101111000100010100000101101001000011010121221211211122112111121122211222212222121212122112212211112111222211212111111111111111111111111111111111", "positions_angstrom": [[6.734, 7.57, 11.429], [4.267, 9.809, 8.848], [2.118, 1.472, 11.554], [10.188, 2.817, 13.787], [0.501, 1.494, 11.581], [1.011, 0.326, 6.801], [6.202, 9.382, 6.928], [7.744, 0.08, 11.973], [4.406, 6.244, 7.27], [1.91, 1.123, 5.7], [3.037, 5.492, 7.661], [6.726, 3.792, 5.24], [10.164, 8.204, 6.688], [1.087, 6.86, 10.181], [8.862, 0.773, 12.877], [2.658, 0.26, 12.512], [8.678, 3.034, 11.627], [7.624, 4.59, 7.658], [2.33, 9.22, 10.412], [6.723, 9.756, 12.929], [0.491, 4.242, 11.755], [2.686, 1.198, 10.06], [8.337, 10.475, 7.919], [10.288, 6.881, 9.23], [7.386, 8.302, 8.967], [1.934, 4.012, 9.461], [8.467, 9.485, 11.015], [5.408, 3.419, 7.522], [9.9, 5.67, 8.224], [2.952, 9.281, 11.905], [5.879, 8.461, 12.483], [10.489, 1.35, 7.507], [3.357, 1.663, 6.226], [1.561, 6.792, 11.748], [8.288, 2.269, 6.587], [2.666, 5.585, 11.612], [2.262, 8.011, 12.568], [2.713, 2.945, 11.838], [7.932, 8.069, 10.446], [9.252, 4.658, 5.736], [2.946, 2.609, 7.507], [0.332, 9.541, 6.075], [4.53, 9.012, 11.854], [2.288, 4.052, 7.836], [7.985, 3.82, 6.268], [8.599, 2.178, 9.222], [7.656, 2.564, 10.467], [4.647, 9.438, 7.307], [2.805, 10.287, 9.321], [0.233, 6.815, 6.053], [1.908, 10.267, 8.025], [6.268, 4.406, 8.511], [8.918, 1.454, 7.825], [4.84, 5.424, 5.904], [1.995, 4.196, 11.084], [10.433, 8.205, 8.303], [0.309, 6.562, 12.74], [6.588, 3.7, 9.945], [7.622, 9.087, 7.582], [9.068, 6.953, 10.31], [4.16, 0.255, 6.454], [5.475, 5.844, 8.478], [9.746, 2.07, 12.451], [4.175, 7.852, 7.06], [10.364, 5.351, 6.692], [8.543, 8.26, 6.529], [1.026, 4.237, 6.835], [2.522, 11.677, 16.76], [5.55, 7.464, 13.744], [4.233, 2.712, 5.31], [6.961, 1.202, 11.059], [5.255, 3.833, 5.925], [8.639, 7.823, 20.438], [6.969, 2.605, 26.664], [7.232, 4.489, 22.551], [6.972, 6.104, 26.674], [1.717, 2.602, 26.665], [5.848, 2.561, 23.128], [3.013, 11.345, 26.296], [0.726, 7.838, 21.118], [10.022, 6.114, 21.157], [9.739, 4.352, 24.905], [6.554, 10.448, 15.808], [6.09, 4.077, 21.06], [0.805, 4.654, 20.944], [9.41, 9.604, 26.717], [7.017, 7.851, 24.712], [2.016, 10.914, 19.341], [0.59, 6.12, 23.066], [7.014, 11.354, 24.707], [2.074, 7.87, 22.628], [8.376, 9.437, 22.672], [3.668, 4.353, 20.485], [3.072, 9.733, 22.656], [7.018, 4.361, 24.71], [6.194, 8.643, 20.748], [4.47, 9.805, 21.16], [1.765, 7.848, 24.712], [3.016, 4.348, 26.298], [6.969, 9.606, 26.666], [7.232, 11.224, 22.588], [1.378, 10.663, 17.249], [8.265, 11.351, 26.291], [4.485, 11.347, 24.905], [0.351, 2.602, 25.191], [8.266, 4.35, 26.295], [9.338, 11.383, 16.944], [8.266, 7.851, 26.298], [3.014, 7.846, 26.3], [0.351, 9.601, 25.192], [4.159, 9.598, 26.723], [7.085, 7.839, 19.166], [4.164, 6.097, 26.724], [0.631, 2.565, 23.066], [5.6, 9.599, 25.195], [0.561, 9.528, 23.071], [4.488, 7.849, 24.912], [9.946, 9.505, 21.334], [1.717, 9.598, 26.668], [0.354, 6.102, 25.195], [5.939, 6.158, 23.042], [1.733, 4.298, 22.605], [9.41, 2.599, 26.716], [9.737, 11.352, 24.899], [10.584, 9.723, 19.108], [4.158, 2.593, 26.718], [1.768, 4.358, 24.711], [5.834, 11.421, 21.133], [0.879, 10.965, 21.044], [3.161, 2.814, 22.728], [7.049, 7.84, 22.571], [5.605, 6.101, 25.199], [3.778, 7.812, 21.329], [4.74, 2.683, 21.458], [5.399, 6.421, 19.771], [4.49, 4.351, 24.911], [1.764, 11.349, 24.709], [9.413, 6.1, 26.718], [5.599, 2.599, 25.193], [5.617, 8.706, 17.73], [1.98, 11.54, 22.628], [1.721, 6.101, 26.673], [5.746, 11.444, 18.165], [9.738, 7.851, 24.908], [3.431, 9.621, 19.401], [5.816, 9.586, 23.062], [10.084, 5.988, 18.915], [-0.05, 4.816, 13.571], [5.417, 10.29, 17.016], [7.57, 6.219, 18.031], [2.252, 4.183, 16.096], [5.239, 5.133, 15.378], [10.268, 8.9, 16.202], [7.572, 5.378, 13.964], [3.004, 5.922, 22.263], [2.928, 1.868, 18.156], [8.407, 6.232, 22.472], [2.73, 6.499, 19.233], [2.231, 2.281, 15.608], [10.326, 2.428, 19.687], [5.279, 4.762, 12.663], [5.917, 5.652, 13.924], [3.814, 10.69, 16.252], [8.694, 11.204, 20.972], [9.133, 5.492, 17.537], [1.776, 4.736, 14.325], [9.505, 6.247, 16.074], [3.806, 6.122, 20.443], [8.726, 4.344, 20.85], [8.735, 3.871, 17.326], [9.779, 9.862, 17.477], [7.653, 2.425, 19.279], [3.298, 11.669, 20.893], [8.235, 2.568, 22.363], [0.705, 4.379, 16.981], [8.231, 9.149, 18.029], [8.829, 2.556, 20.448]]}, "run_times": ["melt and quench of 2 cells with the learned potential PET-MAD, 64 runs (177 atoms): 2,347 to 5,969 s each on 4 vCPUs (AMD EPYC, Intel Xeon).", "r²SCAN relaxation, 125 runs (177 atoms): 145 to 1,381 s each on 16 vCPUs (AMD EPYC, Intel Xeon).", "HSE06 single point, 3 runs (177 atoms): 746 to 1,164 s each on 16 vCPUs (AMD EPYC)."]}